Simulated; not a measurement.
{"formula": "LaOI", "space_group": "P4/nmm", "property": "lattice thermal conductivity", "of": {"temperature_K": 600}, "method": {"name": "the phonons' Boltzmann equation with three-phonon, four-phonon and isotope scattering, and wave-like tunnelling between branches, on forces from r²SCAN+rVV10", "program": "The DFT code, phono3py 4.13 and FourPhonon 1.3, with our own scripts for the force constants", "known_error": "In our test of r²SCAN+rVV10 near 300 K on 14 crystals of layers or chains, and none of molecules, it was typically a factor of 1.4 from the measured value, and mostly too high."}, "notes": ["The conductivity is a mean over directions, for the perfect lattice as it is at 0 K, whether or not that survives to this temperature.", "The force constants were fitted to the forces in 108 randomly displaced supercells, with Born charges found by perturbation theory with r²SCAN.", "Across weak bonds the value is the least sure: in three layered crystals, other random supercells moved it by 11 to 24%, and the ratio of the best direction to the worst by up to 37%.", "The strongest bonds set the cubic forces' share, which says little of a loosely held atom.", "The carriers' medians are weighted by the heat that each mode carries, and that of the free path needn't be the product of the other two. These medians follow whichever modes still carry the heat, so more scattering can raise them.", "The carriers' speed along a direction is only its part that way, and the figures that name no direction are of the mean.", "Branches are counted from the lowest at each wavevector.", "The phonons' mesh has 2,023 wavevectors, and a listed mode's share of the heat is that of all its equivalent wavevectors together. The modes nearest Γ also stand for the longer waves that the mesh misses, so their shares, and those of the lowest frequencies, depend on the mesh. The four-phonon rates are sampled at random, so the lifetime and share of a mode that is scattered mostly that way can be far off.", "Tunnelling between branches is in the conductivity, and is left out of the shares of the heat and of the medians.", "Wavevectors q are in the reciprocal axes of the conventional cell.", "The values leave out spin–orbit coupling.", "The remaining notes are on the crystal's structure and ground state.", "The gap in r²SCAN+rVV10 is typically 20 to 30% too narrow, by our tests.", "With spin–orbit coupling a gap in r²SCAN+rVV10 is usually too narrow, so it needn't be nearer the real one than the gap without."], "caution": "Some of these results are doubtful; see the notes after them.", "values": {"conductivity_W_per_m_K": 2.8, "conductivity_by_axis_W_per_m_K": {"a": 3.9, "b": 3.9, "c": 0.57}, "isotopically_pure_conductivity_W_per_m_K": 2.8, "conductivity_in_100_nm_grains_W_per_m_K": 2.3, "conductivity_by_axis_within_one_100_nm_grain_W_per_m_K": {"a": 3.1, "b": 3.1, "c": 0.48}, "frequency_below_which_heat_is_carried_in_100_nm_grains_cm-1": {"50%": 62, "90%": 339}, "percent_of_heat_by_the_lowest_three_branches_in_100_nm_grains": 60, "lattice_thermal_diffusivity_mm2_per_s": 1.8, "isochoric_heat_capacity_MJ_per_m3_K": 1.54, "heat_carriers": {"median_free_path_nm": 15, "median_speed_km_per_s": 2.2, "median_lifetime_ps": 6.9, "percent_of_heat_capacity_that_carries_half_the_heat": 3.5}, "heat_carriers_along_the_best_direction": {"median_speed_km_per_s": 1.8, "median_lifetime_ps": 6.9, "percent_of_heat_capacity_that_carries_half_the_heat": 2.2}, "heat_carriers_along_the_worst_direction": {"median_speed_km_per_s": 0.68, "median_lifetime_ps": 6.0, "percent_of_heat_capacity_that_carries_half_the_heat": 1.8}, "frequency_below_which_heat_is_carried_cm-1": {"50%": 54, "90%": 324}, "percent_of_heat_by_frequency_cm-1": {"0 to 50": 46, "50 to 100": 34, "100 to 150": 5, "150 to 200": 1, "200 to 250": 0, "250 to 300": 1, "300 to 350": 6, "350 to 400": 4, "over 400": 3}, "percent_of_heat_by_branch": {"1": 20, "2": 21, "3": 26, "4": 4, "5": 4, "6": 2, "7 to 18": 23}, "modes_that_carry_the_most_heat": [{"branch": 3, "at": "q = (1/17, 0, 0)", "equivalent_wavevectors": 4, "frequency_cm-1": 20, "speed_km_per_s": 4.1, "lifetime_ps": 86, "percent_of_heat": 5.0}, {"branch": 3, "at": "q = (1/17, 0, 1/7)", "equivalent_wavevectors": 8, "frequency_cm-1": 22, "speed_km_per_s": 3.7, "lifetime_ps": 27, "percent_of_heat": 2.3}, {"branch": 2, "at": "q = (1/17, 0, 0)", "equivalent_wavevectors": 4, "frequency_cm-1": 13, "speed_km_per_s": 2.7, "lifetime_ps": 61, "percent_of_heat": 1.5}, {"branch": 2, "at": "q = (1/17, 1/17, 0)", "equivalent_wavevectors": 4, "frequency_cm-1": 17, "speed_km_per_s": 2.6, "lifetime_ps": 68, "percent_of_heat": 1.3}, {"branch": 3, "at": "q = (2/17, 0, 1/7)", "equivalent_wavevectors": 8, "frequency_cm-1": 40, "speed_km_per_s": 3.5, "lifetime_ps": 18, "percent_of_heat": 1.1}, {"branch": 3, "at": "q = (2/17, 1/17, 1/7)", "equivalent_wavevectors": 16, "frequency_cm-1": 44, "speed_km_per_s": 3.4, "lifetime_ps": 10, "percent_of_heat": 1.1}, {"branch": 2, "at": "q = (1/17, 1/17, 1/7)", "equivalent_wavevectors": 8, "frequency_cm-1": 19, "speed_km_per_s": 2.4, "lifetime_ps": 32, "percent_of_heat": 1.1}, {"branch": 2, "at": "q = (1/17, 0, 1/7)", "equivalent_wavevectors": 8, "frequency_cm-1": 15, "speed_km_per_s": 2.4, "lifetime_ps": 29, "percent_of_heat": 1.1}], "heat_capacity_weighted_anharmonic_linewidth_percent_of_frequency": 3.5, "cubic_forces_at_classical_thermal_displacements_percent_of_harmonic": 21, "four_phonon_percent_of_heat_carrying_phonons_scattering": 16, "tunnelling_percent_of_conductivity": 4}, "structure": {"origin_choice": 2, "cell": {"a": 4.153, "c": 9.135}, "sites": [["La", "2c", 0.25, 0.25, 0.1297], ["O", "2a", 0.75, 0.25, 0], ["I", "2c", 0.25, 0.25, 0.666]], "relaxed_in": "r²SCAN+rVV10", "starting_structure": "a measured one from the Crystallography Open Database"}, "ground_state": {"method": "r²SCAN+rVV10", "program": "dft", "energy_above_hull_meV_per_atom": 0, "magnetic_order": "none"}, "notes_on_the_results": {"notes": ["The conductivity would be 25% higher without four-phonon scattering, and 6% lower in the relaxation-time approximation.", "Our own correction for the longest sound waves, which phono3py's mesh samples poorly, gives 6% of the conductivity.", "The grains' walls are taken to scatter every phonon. The conductivity in grains includes 0.10 W/(m K) of tunnelling, which was calculated again with the walls' scattering added to the modes' widths. The values by axis within one grain include tunnelling.", "Tunnelling isn't calculated again for the mean values without four-phonon scattering and with one isotope of each element, but is held at 0.10 W/(m K).", "By the fitted force constants, the lowest optical mode at Γ is 64 cm⁻¹, moving the atoms mostly perpendicular to c, with 97% of its kinetic energy on I; and the lowest mode of the waves that double the cell, at Z, is 20 cm⁻¹, moving the atoms mostly perpendicular to c, with 57% of its kinetic energy on La and 37% on I. Under 40 cm⁻¹ the fit can be off by tens of cm⁻¹, and can hide a weak instability. A mode can be low because its atoms are heavy, so these shares needn't show which atom is held most loosely.", "A separate calculation of its harmonic spectrum, by frozen waves, found no imaginary mode at its own wavevectors."]}, "run_times": {"this_property": ["Drawing of randomly displaced supercells: 1 s on 4 vCPUs (AMD EPYC).", "r²SCAN+rVV10 single point, 84 runs: from 9 s (18 atoms, 6 k-points) to 27 s (24 atoms, 12 k-points) on 4 vCPUs (AMD EPYC), summing to 24 min.", "r²SCAN+rVV10 single point, 28 runs (30 atoms): from 8 s to 12 s (both of those: 2×2×2 k-mesh) on 16 vCPUs (AMD EPYC), summing to 4.7 min.", "r²SCAN DFPT permittivity and Born charges with their ground state (6 atoms, 64 k-points, further k-points of its own for the field's response): 25 s on 4 vCPUs (AMD EPYC).", "phono3py and FourPhonon, phonon Boltzmann transport with three-phonon scattering and randomly sampled four-phonon processes, after a fit of force constants to given forces (6 atoms, 2,023 three-phonon q-points): 3.4 min on 16 vCPUs (AMD EPYC).", "Together these used 3.8 vCPU-hours."]}}